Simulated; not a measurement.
{"formula": "BaInGe2", "space_group": "Pnma", "property": "Bader charges", "method": {"name": "r²SCAN, with Bader's analysis of the density", "program": "our DFT code", "known_error": "In our tests on over 100 crystals, our DFT code's and VASP's mean charges of an element differed by 0.01 e in the median, and by about 0.3 e at most, in perchlorates, where our DFT code's match a calculation with all the electrons."}, "notes": ["Sites are numbered by element in the order of the structure's list, and are given only where an element's atoms differ by 0.05 e or more.", "A Bader charge is not an oxidation state: in a salt it's usually smaller, and in an alloy it also counts how the atoms share the space.", "Our own script averages the atoms' charges, and gives any maximum of the density on a bond between two like atoms of a non-metal or metalloid to those atoms.", "Electrons between the atoms, as in an electride, count as an atom's unless the density has a maximum there."], "values": {"mean_charges_e": {"Ba": 1.23, "In": 0.15, "Ge": -0.69}, "charges_of_unlike_sites_e": {"Ge1": -0.73, "Ge2": -0.65}, "mean_basin_volumes_Å3": {"Ba": 28.5, "In": 28.2, "Ge": 28.0}}, "structure": {"cell": {"a": 9.32, "b": 4.057, "c": 11.93}, "sites": [["Ba", "4c", 0.1589, 0.25, 0.1172], ["In", "4c", 0.4582, 0.25, 0.901], ["Ge", "4c", 0.1177, 0.25, 0.7943], ["Ge", "4c", 0.2785, 0.25, 0.3924]], "relaxed_in": "r²SCAN", "starting_structure": "a calculated one from the Alexandria database"}, "ground_state": {"method": "r²SCAN", "program": "our DFT code", "energy_above_hull_meV_per_atom": 110, "magnetic_order": "none"}, "run_times": {"this_property": ["Our DFT code, r²SCAN single point with Bader charges (16 atoms, 192 k-points): 30 s on 16 vCPUs (Intel Xeon)."]}}